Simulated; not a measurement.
{"formula": "Nb6FeIr", "space_group": "Pm-3", "property": "altermagnetism and spin splitting", "method": {"name": "r²SCAN", "program": "dft", "known_error": "Its classing of a given order agreed with a second analysis for all 137 antiferromagnets in our tests, so it is as sure as the calculated order and structure."}, "notes": ["In the calculated order, spins are opposed in all of the Fe–Fe pairs at 5.13 Å and in none at 7.25 Å. The real crystal's pattern can be another.", "The values leave out spin–orbit coupling.", "The remaining notes are on the crystal's structure and ground state.", "r²SCAN puts the magnetic metals Cr, Fe and Co too low in energy beside many of their compounds, so one that has been made can seem unstable, most of all where that element is among its competing phases.", "r²SCAN can give a metal moments that are too large, or that the real one lacks, and can choose the wrong order."], "values": {"is_altermagnet": false, "largest_spin_moment_within_a_sphere_μB": 2.67}, "structure": {"cell": {"a": 5.129}, "sites": [["Nb", "6f", 0.2492, 0, 0.5], ["Fe", "1a", 0, 0, 0], ["Ir", "1b", 0.5, 0.5, 0.5]], "relaxed_in": "r²SCAN", "starting_structure": "a calculated one, made by putting other elements into a structure from the Materials Project or the Crystallography Open Database and relaxing it with the learned potential PET-OMat"}, "ground_state": {"method": "r²SCAN", "program": "dft", "energy_above_hull_meV_per_atom": 11, "magnetic_order": "antiferromagnetic"}, "notes_on_the_results": {"notes": ["It isn't an altermagnet, since a translation takes one spin's atoms to the other's, which makes the two spins' bands the same at every k-point. None of the orders that were searched is one."]}}